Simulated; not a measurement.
{"formula": "CeIn2WO8", "space_group": "Cmmm", "property": "effective masses", "method": {"name": "r²SCAN without spin–orbit coupling or phonons, as the bare bands' conductivity masses, averaged over each edge's carriers at 300 K", "program": "The DFT code and BoltzTraP2 26.3.1"}, "notes": ["A carrier's mass is the harmonic mean over directions.", "The distance to the next band is the least at one k-point, among the states within 0.1 eV of the edge.", "A density-of-states mass gives the effective density of states at 300 K, and can lie under the conductivity mass where a band isn't parabolic.", "Spin–orbit coupling on its heavy atoms can change the masses markedly.", "Values are capped at 50 mₑ. A heavier mass is only rough, and the interpolation's noise can make it far too light.", "Coordinates of k are in the reciprocal axes of the conventional cell.", "The remaining notes are on the crystal's structure and ground state.", "The gap in r²SCAN is typically 20 to 30% too narrow, by our tests."], "caution": "Some of these results are doubtful; see the notes after them.", "values": {"electron_mass_mₑ": "over 50", "electron_masses_by_direction_mₑ": {"along b": "over 50", "along c": "over 50", "along a": "over 50"}, "electron_density_of_states_mass_mₑ": 37, "effective_density_of_conduction_states_at_300_K_per_cm3": 5.7e+21, "conduction_bottom_at": "zone-boundary point k = (0, 1, 0.5)", "distance_to_the_next_conduction_band_eV": 0.01, "hole_mass_mₑ": 1.1, "hole_masses_by_direction_mₑ": {"along a": 0.42, "along c": 3.9, "along b": 24}, "hole_density_of_states_mass_mₑ": 3.8, "effective_density_of_valence_states_at_300_K_per_cm3": 1.9e+20, "valence_top_at": "near k = (0, 0.25, 0)", "distance_to_the_next_valence_band_eV": 0.02}, "structure": {"cell": {"a": 6.81, "b": 6.918, "c": 6.678}, "sites": [["Ce", "2a", 0, 0, 0], ["In", "4l", 0, 0.5, 0.2591], ["W", "2d", 0, 0, 0.5], ["O", "4g", 0.3098, 0, 0], ["O", "4h", 0.2846, 0, 0.5], ["O", "8n", 0, 0.1866, 0.2884]], "relaxed_in": "r²SCAN", "starting_structure": "a calculated one from the Alexandria database"}, "ground_state": {"method": "r²SCAN", "program": "dft", "energy_above_hull_meV_per_atom": 41, "magnetic_order": "none"}, "notes_on_the_results": {"notes": ["Electrons, whose edge lies at the zone-boundary point k = (0, 1, 0.5): 74 mₑ along b, 90 along c and 160 along a, with a harmonic mean of 97. Their density-of-states mass, with all bands and valleys, is 37.2 mₑ. At the edge's own wavevector, the next band lies 0.06 eV higher. Among the states within 0.1 eV of the edge, that vertical distance falls to about 0.01 eV.", "The gap of these bands, 2.18 eV, is well under HSE06's with spin–orbit coupling, 3.64, so their edges may be other states than the real ones, or have other shapes.", "The conduction band may be cerium's 4f, which r²SCAN misplaces."], "on_the_method": {"known_error": "We have no test on bands as narrow as its electrons', whose masses depend strongly on the functional, and whose real carriers often hop as small polarons."}}, "run_times": {"this_property": ["r²SCAN single point with band energies, 3 runs (12 atoms, 72 k-points): from 10 s (bands at 2 k-points) to 28 s (bands at 75 k-points) on 4 vCPUs (Intel Xeon), summing to 54 s.", "r²SCAN single point with band energies, 4 runs (12 atoms, 72 k-points): from 4 s (bands at 320 k-points) to 11 s (bands at 286 k-points) on 16 vCPUs, summing to 29 s.", "BoltzTraP2, band interpolation and Boltzmann transport (12 atoms, 7 bands, 583 irreducible k-points): 27 s on 4 vCPUs (AMD EPYC).", "Together these used 13 vCPU-minutes."]}}